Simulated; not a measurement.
{"formula": "YCuTeS", "space_group": "P2_1/c", "property": "point defect", "of": {"defect": "S vacancy"}, "method": {"name": "HSE06 supercell at one k-point, with the atoms held where r²SCAN left them after a search in PBEsol, and corrected for its size", "program": "VASP 6.6.1, with our DFT code for the band gap and the permittivities, and pydefect 0.10.1 for the correction", "known_error": "Seven anion vacancies' levels were 0.5 eV from measured ones on average."}, "notes": ["Charges from +2 to 0 were calculated, in a supercell of 48 atoms whose images lie 9.7 Å apart. There, at one mean-value k-point, away from Γ, VASP relaxed seven defect structures with PBEsol, and then, with r²SCAN, the best at each charge that the defect held. A relaxation stops, often at its first step in the second functional, once it is predicted to gain under 4 meV more in the first or 8 meV in the second, and that gain is counted. One that runs out of steps may have up to 50 meV left. The size correction (after Kumagai and Oba) uses a static permittivity of 20 to 37 by axis.", "Only the nearest neighbours are listed, so longer bonds may be left out.", "The remaining notes are on the crystal's structure and ground state.", "r²SCAN puts Cu's and Ag's filled d levels too high, so such a compound's gap is typically 0.6 to 1.1 eV too narrow, and can close.", "With spin–orbit coupling a gap in r²SCAN is usually too narrow, so it needn't be nearer the real one than the gap without."], "caution": "Some of these results are doubtful; see the notes after them.", "structure": {"cell": {"a": 6.309, "b": 7.42, "c": 7.441, "beta": 92.73}, "sites": [["Y", "4e", 0.1377, 0.0227, 0.2699], ["Cu", "4e", 0.4229, 0.6543, 0.4637], ["Te", "4e", 0.3791, 0.1115, 0.7242], ["S", "4e", 0.0774, 0.7322, 0.4993]], "relaxed_in": "r²SCAN", "starting_structure": "a guess, made by putting other elements into another crystal's structure, and relaxing or resizing it with learned potentials"}, "values": {"host_band_gap_eV": 1.13, "stable_charges": [2, 0], "further_charges_may_be_stable": true, "transition_levels": [{"charges": "+2/0", "above_valence_band_eV": 0.55, "below_conduction_band_eV": 0.58}]}, "ground_state": {"method": "r²SCAN", "program": "our DFT code", "energy_above_hull_meV_per_atom": 35, "magnetic_order": "none"}, "notes_on_the_results": {"notes": ["VASP then ran HSE06 on three of the defect's structures and on the perfect cell, with the atoms held. Those are the states that were stable in r²SCAN or might become so, and the hybrid hasn't tested any other charge. The valence-band top is the perfect cell's highest level, moved by r²SCAN's step from its k-point to the true top, and the gap of 1.1 eV is HSE06's by our DFT code. These values leave out spin–orbit coupling, which narrows the ground state's gap by 0.10 eV.", "As the Fermi level rises through the gap, the defect's charge goes from +2 to 0. (+2/0) lies 0.55 eV above the valence-band top and 0.58 eV below the conduction-band bottom. It takes more than one electron at once, but there the charge +1 lies 0.04 eV higher, so near that a negative U isn't shown. No negative state was found to be stable in the gap.", "Counting from the valence-band top, the study from r²SCAN's energies, in the same gap, has (+2/0) at 0.54 eV.", "At a charge of +2, its nearest Cu (at first 2.28 Å away) moves about 0.4 Å outwards, and its nearest Y (at first 2.78 Å away) moves about 0.3 Å outwards. At a charge of 0, one Cu atom nearby moves 1.0 Å towards the site, and then has 3 Te at 2.84 to 2.95 Å, 3 Y at 2.99 to 3.13 Å and 1 Cu at 3.28 Å.", "No run was made at a negative charge, since the search stops where PBEsol shows no level of the defect's own for more electrons, so such a state isn't ruled out."]}, "run_times": {"this_property": ["Our DFT code, r²SCAN single point (16 atoms, 36 k-points): 15 s on 4 vCPUs (Intel Xeon).", "Our DFT code, HSE06 single point with band energies (16 atoms, 54 k-points, bands at 1 k-point): 4.4 min on 16 vCPUs (AMD EPYC).", "Our DFT code, HSE06 single point (16 atoms, 54 k-points): 3.6 min on 16 vCPUs (AMD EPYC).", "Our DFT code, r²SCAN single point with band energies (16 atoms, 54 k-points, bands at 4 k-points): 19 s on 4 vCPUs (Intel Xeon).", "Our DFT code, r²SCAN DFPT Γ-point phonons, permittivity and Born charges with their ground state (16 atoms, 108 k-points, 441-point k-mesh for the density and further k-points of its own for the field's response): 6.4 min on 16 vCPUs (AMD EPYC).", "pydefect, finite-size charge corrections, 9 runs: 2 to 3 s each on 4 vCPUs, summing to 19 s.", "Its runs, timed or not, include those on the perfect crystal, and the semilocal search for the defect's structures."]}}